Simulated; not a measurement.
{"formula": "FeSi2", "space_group": "Cmce", "property": "point defect", "of": {"defect": "As on Si's site", "site": ["Si", "16g", 0.1282, 0.2265, 0.4506]}, "method": {"name": "HSE06 supercell at one k-point, with the atoms relaxed from where r²SCAN left them after a search in PBEsol, and corrected for its size, with r²SCAN's changes of energy in a larger supercell of 144 atoms", "program": "VASP 6.6.1, with our DFT code for the band gap and the permittivities, and pydefect 0.10.1 for the correction", "known_error": "Twenty donors' levels were 0.13 eV from measured ones on average, but the eight deeper than 0.1 eV were 0.3 off and the worst 1.2; those tests had no larger supercell and no relaxation in the hybrid."}, "notes": ["Only the nearest neighbours are listed, so longer bonds may be left out. An element's sites are numbered in the order in which the structure lists them.", "HSE06 may make the gap of a non-magnetic compound of Fe far too wide, as it does pyrite's by over 1 eV, so levels may lie nearer one edge or both than is given.", "The remaining notes are on the crystal's structure and ground state.", "In an intermetallic compound, boride, carbide or silicide of a transition metal, the gap in r²SCAN can be too wide as well as too narrow."], "caution": "Some of these results are doubtful; see the notes after them.", "values": {"host_band_gap_eV": 1.62}, "structure": {"cell": {"a": 9.815, "b": 7.704, "c": 7.755}, "sites": [["Fe", "8d", 0.2168, 0, 0], ["Fe", "8f", 0, 0.1932, 0.1878], ["Si", "16g", 0.1267, 0.0444, 0.727], ["Si", "16g", 0.1282, 0.2265, 0.4506]], "relaxed_in": "r²SCAN", "starting_structure": "a measured one from the Crystallography Open Database"}, "ground_state": {"method": "r²SCAN", "program": "our DFT code", "energy_above_hull_meV_per_atom": 0, "magnetic_order": "none"}, "notes_on_the_results": {"notes": ["Charges from +1 to −1 were calculated, in a supercell of 72 atoms whose images lie 9.8 Å apart. There, at one mean-value k-point, away from Γ, VASP relaxed 38 defect structures with PBEsol, and then, with r²SCAN, the best at each charge that the defect held. A relaxation stops, often at its first step in the second functional, once it is predicted to gain under 4 meV more in the first or 8 meV in the second, and that gain is counted. One that runs out of steps may have up to 50 meV left. The size correction (after Kumagai and Oba) uses a static permittivity of 38 to 40 by axis. Each of two sites of Si had its own search through the charges. The numbers here are for the site Si2, on which the defect costs least in r²SCAN, to within 0.05 eV, at a charge of −1.", "VASP then relaxed the perfect cell and three of the defect's structures in HSE06, on the same lattice. The perfect cell's atoms moved by up to 0.02 Å, which gained 0.04 eV, and the defect's structures were given the same moves beforehand. The valence-band top is the perfect cell's highest level, moved by r²SCAN's step from its k-point to the true top. The gap of 1.62 eV is HSE06's by our DFT code on r²SCAN's structure, plus the 0.02 eV by which relaxing widened it at the cell's k-point.", "With r²SCAN, VASP also relaxed the states that are stable or nearly so in a larger supercell, of 144 atoms whose images lie 12.5 Å apart, and corrected them likewise. That changed their energies by 0.00 eV at +1, −0.04 eV at 0 and −0.11 eV at −1. HSE06 wasn't run in that cell, and its energies at those charges are given the same changes.", "As the Fermi level rises through the gap, the defect's charge seems to go from +1 to 0, then −1. (+1/0) isn't settled, and came out 0.88 eV above the valence-band top and 0.74 eV below the conduction-band bottom. (0/−1) isn't settled, and came out 1.40 eV above the valence-band top and 0.22 eV below the conduction-band bottom.", "Counting from the valence-band top, the study from r²SCAN's energies, in HSE06's gap of 1.60 eV on r²SCAN's structure, has (+1/−1) at 1.14 eV. Not all of that study's levels are settled.", "At a charge of +1, it has 4 Fe at 2.31 to 2.40 Å and 5 Si at 2.52 to 2.65 Å, where Si had 4 Fe at 2.30 to 2.42 Å and 5 Si at 2.47 to 2.57 Å. At a charge of 0, with one unpaired electron and 53% of the atoms' spin on seven Fe, it has 4 Fe at 2.33 to 2.42 Å and 5 Si at 2.51 to 2.65 Å, where Si had 4 Fe at 2.30 to 2.42 Å and 5 Si at 2.47 to 2.57 Å. At a charge of −1, it has 4 Fe at 2.34 to 2.49 Å and 5 Si at 2.51 to 2.65 Å, where Si had 4 Fe at 2.30 to 2.42 Å and 5 Si at 2.47 to 2.57 Å.", "The defect's own relaxation in HSE06 gained 0.00 eV at +1, 0.02 eV at 0 and 0.10 eV at −1.", "The following capture's numbers are only for information, and aren't settled, since its level isn't. At a charge of 0 the defect can capture a hole from the valence-band top, which frees 0.88 eV. The atoms then move, by 1.0 amu^½ Å in mass-weighted distance, and give 0.17 eV to phonons, so the emission peaks at 0.70 eV. Of that relaxation, 0.04 eV is the correction for the cell's size, mostly for the ions' polarisation beyond it. The motion and its forces are only those within the cell. By the forces that set off that motion, the phonons' mean energy is 37 meV, and so the Huang–Rhys factor is 4.6. That makes the band 0.19 eV wide at half its height in the cold, and 0.24 eV at 300 K. The two states' parabolas cross 0.72 eV up, which is the classical barrier to capture without light. Any error in HSE06's gap passes into these energies.", "At a charge of 0 the host's own atoms have taken moments in the hybrid, which the runs without spin lack. That can make it far too stable, so these levels and energies can't be trusted. This method has missed carriers that trap themselves on low-spin Co in its oxides, so it may miss one on Fe here, and a level near a band edge may in truth be deeper.", "The levels on the other site are only for information, and are from r²SCAN's energies in the first supercell, counted from HSE06's valence-band top. On Si1 it costs 0.14 eV more in mid-gap, and has (+1/0) at 1.47 eV."]}, "run_times": {"this_property": ["Our DFT code, r²SCAN single point (24 atoms, 36 k-points): 13 s on 4 vCPUs (AMD EPYC).", "Our DFT code, HSE06 single point with band energies (24 atoms, 64 k-points, bands at 4 k-points): 3.9 min on 16 vCPUs (AMD EPYC).", "Our DFT code, r²SCAN single point with band energies (24 atoms, 64 k-points, bands at 4 k-points): 18 s on 4 vCPUs (AMD EPYC).", "Our DFT code, r²SCAN DFPT Γ-point phonons, permittivity and Born charges with their ground state (24 atoms, 72 k-points, further k-points of its own for the field's response): 91 s on 16 vCPUs (AMD EPYC).", "pydefect, finite-size charge corrections, 44 runs: 2 to 5 s each on 4 vCPUs, summing to 1.9 min.", "Its runs, timed or not, include those on the perfect crystal, and the semilocal search for the defect's structures."]}}